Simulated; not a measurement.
{"series": "Ions by the loss of Cl from MCl(PMe3), in the gas", "what_changes": "the central atom, M", "about": "These values are gathered from the members' own records, and the series may have further members that aren't given here. A pair of members is compared in the methods that have both. The methods disagree on it if two put it in opposite orders, each by more than any stated margin, and it's otherwise too close to tell if one is within that margin. Signs are counted likewise. A percentage is null where the mean size is within the margin. Agreement between methods doesn't show that they're right.", "quantities": [{"quantity": "the threshold at 0 K of dissociative attachment, with the electron on what is lost, in eV", "methods_and_checks": ["A threshold is the least energy that an electron has to bring for the parts at rest, with no barrier or resonance calculated, and a negative one means that the step gives out energy. Single points in PySCF, in a triple-zeta basis with diffuse functions (quadruple zeta for CCSD(T)), on ωB97X-D3(BJ) structures, with a shared spin–orbit shift and, unless the value is vertical, zero-point energy. A member may never have been made. Each ion has the lowest form that any start reached. Other isomers weren't searched for, and may lie lower. Thresholds of attachment aren't checked against measurements."], "members": [{"member": "e⁻ + MoCl(PMe3) → Mo(PMe3) + Cl⁻", "note": "The quintet of Mo(PMe3) lies too close to its septet to be sure of its spin.", "ωB97M-V": 1.47, "PBE0-D3(BJ)": 1.48, "r²SCAN-D4": 1.45, "B2GP-PLYP-D3(BJ)": 1.58, "CCSD(T)": 1.49}, {"member": "e⁻ + CuCl(PMe3) → Cu(PMe3) + Cl⁻", "ωB97M-V": 1.61, "PBE0-D3(BJ)": 1.57, "r²SCAN-D4": 1.63, "B2GP-PLYP-D3(BJ)": 1.69, "CCSD(T)": 1.73}, {"member": "e⁻ + AgCl(PMe3) → Ag(PMe3) + Cl⁻", "ωB97M-V": 1.04, "PBE0-D3(BJ)": 0.98, "r²SCAN-D4": 1.01, "B2GP-PLYP-D3(BJ)": 1.03, "CCSD(T)": 1.01}, {"member": "e⁻ + AuCl(PMe3) → Au(PMe3) + Cl⁻", "ωB97M-V": 1.13, "PBE0-D3(BJ)": 1.12, "r²SCAN-D4": 1.09, "B2GP-PLYP-D3(BJ)": 1.15, "CCSD(T)": 1.09}], "agreement": {"margin": 0.05, "all methods": {"on_each_member's_sign": {"agree": 4, "disagree": 0}, "on_each_pair's_order": {"agree": 6, "disagree": 0}}, "PBE0-D3(BJ) against ωB97M-V": {"on_each_member's_sign": {"agree": 4, "disagree": 0}, "on_each_pair's_order": {"agree": 6, "disagree": 0}, "mean_difference": -0.025, "mean_absolute_difference_as_percent_of_the_mean_size": 2.3, "mean_absolute_difference_in_changes_between_members_as_percent_of_their_mean_size": 11.7}, "r²SCAN-D4 against ωB97M-V": {"on_each_member's_sign": {"agree": 4, "disagree": 0}, "on_each_pair's_order": {"agree": 6, "disagree": 0}, "mean_difference": -0.0175, "mean_absolute_difference_as_percent_of_the_mean_size": 2.1, "mean_absolute_difference_in_changes_between_members_as_percent_of_their_mean_size": 9.3}, "B2GP-PLYP-D3(BJ) against ωB97M-V": {"on_each_member's_sign": {"agree": 4, "disagree": 0}, "on_each_pair's_order": {"agree": 6, "disagree": 0}, "mean_difference": 0.05, "mean_absolute_difference_as_percent_of_the_mean_size": 4.2, "mean_absolute_difference_in_changes_between_members_as_percent_of_their_mean_size": 20.5}, "CCSD(T) against ωB97M-V": {"on_each_member's_sign": {"agree": 4, "disagree": 0}, "on_each_pair's_order": {"agree": 6, "disagree": 0}, "mean_difference": 0.0175, "mean_absolute_difference_as_percent_of_the_mean_size": 4.0, "mean_absolute_difference_in_changes_between_members_as_percent_of_their_mean_size": 25.9}}}, {"quantity": "the threshold at 0 K of dissociative ionisation, in eV", "methods_and_checks": ["A threshold is the least energy that an electron has to bring for the parts at rest, with no barrier or resonance calculated, and a negative one means that the step gives out energy. Single points in PySCF, in a triple-zeta basis with diffuse functions (quadruple zeta for CCSD(T)), on ωB97X-D3(BJ) structures, with a shared spin–orbit shift and, unless the value is vertical, zero-point energy. A member may never have been made. Each ion has the lowest form that any start reached. Other isomers weren't searched for, and may lie lower. The check that follows covers only the members that are marked as within it. On 16 measured thresholds of dissociative ionisation (of halomethanes, three hydrides and three carbonyls), ωB97M-V is off by a mean of 0.25 eV (2.1%), which passes the limit of 3% that was set beforehand, as do its trends."], "members": [{"member": "e⁻ + MoCl(PMe3) → Mo(PMe3)⁺ + Cl + 2 e⁻", "ωB97M-V": 9.92, "PBE0-D3(BJ)": 9.9, "r²SCAN-D4": 10.01, "B2GP-PLYP-D3(BJ)": 9.9, "CCSD(T)": 9.99}, {"member": "e⁻ + CuCl(PMe3) → Cu(PMe3)⁺ + Cl + 2 e⁻", "ωB97M-V": 10.22, "PBE0-D3(BJ)": 10.2, "r²SCAN-D4": 10.51, "B2GP-PLYP-D3(BJ)": 10.28, "CCSD(T)": 10.37}, {"member": "e⁻ + AgCl(PMe3) → Ag(PMe3)⁺ + Cl + 2 e⁻", "ωB97M-V": 9.61, "PBE0-D3(BJ)": 9.6, "r²SCAN-D4": 9.8, "B2GP-PLYP-D3(BJ)": 9.63, "CCSD(T)": 9.7}, {"member": "e⁻ + AuCl(PMe3) → Au(PMe3)⁺ + Cl + 2 e⁻", "ωB97M-V": 10.24, "PBE0-D3(BJ)": 10.21, "r²SCAN-D4": 10.33, "B2GP-PLYP-D3(BJ)": 10.21, "CCSD(T)": 10.25}], "agreement": {"margin": 0.05, "all methods": {"on_each_member's_sign": {"agree": 4, "disagree": 0}, "on_each_pair's_order": {"agree": 5, "disagree": 0, "too_close_to_tell": 1}}, "PBE0-D3(BJ) against ωB97M-V": {"on_each_member's_sign": {"agree": 4, "disagree": 0}, "on_each_pair's_order": {"agree": 5, "disagree": 0, "too_close_to_tell": 1}, "mean_difference": -0.02, "mean_absolute_difference_as_percent_of_the_mean_size": 0.2, "mean_absolute_difference_in_changes_between_members_as_percent_of_their_mean_size": 2.7}, "r²SCAN-D4 against ωB97M-V": {"on_each_member's_sign": {"agree": 4, "disagree": 0}, "on_each_pair's_order": {"agree": 5, "disagree": 0, "too_close_to_tell": 1}, "mean_difference": 0.165, "mean_absolute_difference_as_percent_of_the_mean_size": 1.7, "mean_absolute_difference_in_changes_between_members_as_percent_of_their_mean_size": 32.0}, "B2GP-PLYP-D3(BJ) against ωB97M-V": {"on_each_member's_sign": {"agree": 4, "disagree": 0}, "on_each_pair's_order": {"agree": 5, "disagree": 0, "too_close_to_tell": 1}, "mean_difference": 0.0075, "mean_absolute_difference_as_percent_of_the_mean_size": 0.3, "mean_absolute_difference_in_changes_between_members_as_percent_of_their_mean_size": 14.2}, "CCSD(T) against ωB97M-V": {"on_each_member's_sign": {"agree": 4, "disagree": 0}, "on_each_pair's_order": {"agree": 5, "disagree": 0, "too_close_to_tell": 1}, "mean_difference": 0.08, "mean_absolute_difference_as_percent_of_the_mean_size": 0.8, "mean_absolute_difference_in_changes_between_members_as_percent_of_their_mean_size": 20.1}}}, {"quantity": "the threshold at 0 K of dissociative attachment, with the electron on what remains, in eV", "methods_and_checks": ["A threshold is the least energy that an electron has to bring for the parts at rest, with no barrier or resonance calculated, and a negative one means that the step gives out energy. Single points in PySCF, in a triple-zeta basis with diffuse functions (quadruple zeta for CCSD(T)), on ωB97X-D3(BJ) structures, with a shared spin–orbit shift and, unless the value is vertical, zero-point energy. A member may never have been made. Each ion has the lowest form that any start reached. Other isomers weren't searched for, and may lie lower. Thresholds of attachment aren't checked against measurements."], "members": [{"member": "e⁻ + MoCl(PMe3) → Mo(PMe3)⁻ (as loosely held pieces) + Cl", "note": "Mo(PMe3)⁻ has 1 stretched or broken Mo–P bond (5.03 Å). Without the long bond, its pieces are Mo (Hirshfeld charge -0.84) and C3H9P (Hirshfeld charge -0.16). So this value isn't comparable with an intact ion's.", "ωB97M-V": 4.61, "PBE0-D3(BJ)": 4.9, "r²SCAN-D4": 4.94, "B2GP-PLYP-D3(BJ)": 4.85, "CCSD(T)": 4.54}, {"member": "e⁻ + CuCl(PMe3) → Cu(PMe3)⁻ (as loosely held pieces) + Cl", "note": "Cu(PMe3)⁻ has 1 stretched or broken Cu–P bond (4.77 Å). Without the long bond, its pieces are Cu (Hirshfeld charge -0.82) and C3H9P (Hirshfeld charge -0.17). So this value isn't comparable with an intact ion's.", "ωB97M-V": 4.62, "PBE0-D3(BJ)": 4.57, "r²SCAN-D4": 4.82, "B2GP-PLYP-D3(BJ)": 4.76, "CCSD(T)": 4.64}, {"member": "e⁻ + AgCl(PMe3) → Ag(PMe3)⁻ (as loosely held pieces) + Cl", "note": "Ag(PMe3)⁻ has 1 stretched or broken Ag–P bond (4.78 Å). Without the long bond, its pieces are Ag (Hirshfeld charge -0.82) and C3H9P (Hirshfeld charge -0.18). So this value isn't comparable with an intact ion's.", "ωB97M-V": 3.75, "PBE0-D3(BJ)": 3.63, "r²SCAN-D4": 3.74, "B2GP-PLYP-D3(BJ)": 3.66, "CCSD(T)": 3.48}, {"member": "e⁻ + AuCl(PMe3) → Au(PMe3)⁻ (as loosely held pieces) + Cl", "note": "Au(PMe3)⁻ has 1 stretched or broken Au–P bond (4.49 Å). Without the long bond, its pieces are Au (Hirshfeld charge -0.79) and C3H9P (Hirshfeld charge -0.21). So this value isn't comparable with an intact ion's. ωB97M-V is 0.37 eV from CCSD(T) for this value, so the main value is unsure.", "ωB97M-V": 3.65, "PBE0-D3(BJ)": 3.57, "r²SCAN-D4": 3.64, "B2GP-PLYP-D3(BJ)": 3.51, "CCSD(T)": 3.28}], "agreement": {"margin": 0.05, "all methods": {"on_each_member's_sign": {"agree": 4, "disagree": 0}, "on_each_pair's_order": {"agree": 5, "disagree": 1}}, "PBE0-D3(BJ) against ωB97M-V": {"on_each_member's_sign": {"agree": 4, "disagree": 0}, "on_each_pair's_order": {"agree": 5, "disagree": 0, "too_close_to_tell": 1}, "mean_difference": 0.01, "mean_absolute_difference_as_percent_of_the_mean_size": 3.2, "mean_absolute_difference_in_changes_between_members_as_percent_of_their_mean_size": 33.4}, "r²SCAN-D4 against ωB97M-V": {"on_each_member's_sign": {"agree": 4, "disagree": 0}, "on_each_pair's_order": {"agree": 5, "disagree": 0, "too_close_to_tell": 1}, "mean_difference": 0.128, "mean_absolute_difference_as_percent_of_the_mean_size": 3.3, "mean_absolute_difference_in_changes_between_members_as_percent_of_their_mean_size": 32.6}, "B2GP-PLYP-D3(BJ) against ωB97M-V": {"on_each_member's_sign": {"agree": 4, "disagree": 0}, "on_each_pair's_order": {"agree": 5, "disagree": 0, "too_close_to_tell": 1}, "mean_difference": 0.0375, "mean_absolute_difference_as_percent_of_the_mean_size": 3.7, "mean_absolute_difference_in_changes_between_members_as_percent_of_their_mean_size": 36.3}, "CCSD(T) against ωB97M-V": {"on_each_member's_sign": {"agree": 4, "disagree": 0}, "on_each_pair's_order": {"agree": 5, "disagree": 0, "too_close_to_tell": 1}, "mean_difference": -0.173, "mean_absolute_difference_as_percent_of_the_mean_size": 4.4, "mean_absolute_difference_in_changes_between_members_as_percent_of_their_mean_size": 36.3}}}]}